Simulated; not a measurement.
{"formula": "HfPd3", "space_group": "P6_3/mmc", "property": "relaxed structure and ground state", "method": {"name": "LAK", "program": "VASP 6.6.1", "in_general": "The crystal is relaxed with density functional theory in VASP, a plane-wave PAW code, using LAK, a meta-GGA functional, with spin. DFT starts from a learned potential's guess (PET-MAD or PET-OMat) where that lies near the starting structure, and from the starting structure too where the guess goes far. A few collinear magnetic orders are tried wherever a moment survives, and the relaxation keeps the starting symmetry unless such an order lowers it. All this is at 0 K, for perfectly ordered crystals, without zero-point energy, spin–orbit coupling, a Hubbard U or long-range dispersion forces. VASP gives the energies, forces and stresses, and our own optimiser moves the atoms and the cell, with the stress corrected for the finite cutoff."}, "structure": {"cell": {"a": 5.725, "c": 9.382}, "sites": [["Hf", "2a", 0, 0, 0], ["Hf", "2c", "1/3", "2/3", 0.25], ["Pd", "6g", 0.5, 0, 0], ["Pd", "6h", 0.8319, 0.6638, 0.25]], "relaxed_in": "LAK", "starting_structure": "a measured one from the Crystallography Open Database", "before_relaxation": {"space_group": "P6_3/mmc", "cell": {"a": 5.595, "c": 9.192}, "sites": [["Hf", "2a", 0, 0, 0], ["Hf", "2c", "1/3", "2/3", 0.25], ["Pd", "6g", 0.5, 0, 0], ["Pd", "6h", 0.833, 0.666, 0.25]]}}, "values": {"volume_Å3_per_atom": 16.65, "density_g_per_cm3": 12.41, "formation_energy_eV_per_atom": -0.726, "band_gap_eV": 0.0, "magnetic_order": "none"}, "measured": ["Measured at an unlisted temperature: a = 5.595 Å and c = 9.192 Å (Transactions of the Metallurgical Society of AIME 215, 976, 1959; COD 1523506). The relaxed volume is 6.9% larger. In the measured cell, the relaxed fractional coordinates put every atom within 0.02 Å of its measured place."], "notes_on_the_results": {"notes": ["Relaxed HfPd₃: space group P6_3/mmc, 16 atoms in the primitive cell, 16.65 Å³ per atom, 12.41 g/cm³", "Neighbours: Hf1 has 12 Pd (6 at 2.86 and 6 at 2.88 Å) [cuboctahedron]. Hf2 has 12 Pd (6 at 2.86 and 6 at 2.87 Å) [anticuboctahedron]. Pd1 has 8 Pd (4 at 2.86 and 4 at 2.87 Å) and 4 Hf (2 at 2.86 and 2 at 2.87 Å) [cuboctahedron]. Pd2 has 8 Pd (2 at 2.84, 4 at 2.87 and 2 at 2.89 Å) and 4 Hf (2 at 2.86 and 2 at 2.88 Å) [anticuboctahedron].", "Formation energy: −0.726 eV per atom, from hcp Hf (space group P6_3/mmc) and fcc Pd (space group Fm-3m, ferromagnetic in LAK, unlike the real metal).", "Magnetism: no moments. No lower state came from starting with parallel spins.", "Band gap (LAK): none, so it is a metal. Its electrons could fill whole bands, but these overlap the next by at least 1.14 eV. The density of states at the Fermi level, averaged over about 0.1 eV, is 0.16 per eV per atom."]}, "run_times": {"this_calculation": ["VASP, LAK single point, 3 runs (16 atoms, light settings): from 11 min (144 k-points) to 26 min (144 k-points, spin-polarised) on 4 vCPUs (AMD EPYC), summing to 49 min.", "VASP, LAK single point (16 atoms, 245 k-points): 6.0 min on 16 vCPUs (AMD EPYC).", "The learned potential PET-OMat, finite-difference Hessian to precondition DFT's relaxation (16 atoms): 8 s on 4 vCPUs (AMD EPYC).", "VASP, LAK relaxation (16 atoms, 108 k-points, 4 steps): 14 min on 16 vCPUs (AMD EPYC).", "VASP, LAK single point with band energies (16 atoms, 245 k-points, bands at 60 k-points): 16 min on 16 vCPUs (AMD EPYC).", "Together these used 13 vCPU-hours."]}}